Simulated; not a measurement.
{"formula": "Ba2In5Sn3", "space_group": "Ibam", "property": "electric field gradients and quadrupole couplings", "method": {"name": "r²SCAN", "program": "dft", "known_error": "In our tests on 74 crystals, 83 quadrupole couplings of various elements lay typically 10% from the measured ones, and within 25% four times in five, though small ones can be far off."}, "notes": ["The gradients are for atoms at rest. Vzz is the tensor's principal value of largest size. A coupling is the size of eQVzz/h, for the isotope's tabulated quadrupole moment Q (Stone, IAEA, INDC(NDS)-0833, 2021). A site's number counts its element's sites in the structure's order.", "Spin–orbit coupling is left out, which can move the gradients at and beside In and Sn. In our tests it moved some heavy elements' by next to nothing, and Bi's in Bi₂Se₃ by over half.", "The remaining notes are on the crystal's structure and ground state.", "r²SCAN puts grey tin, the reference for Sn, about 0.1 eV per atom too far below white tin, the metal (against the real difference in Mehl et al., arXiv:2010.07168). So a metal's formation energy can be about 0.1 eV too high for each Sn atom, as our fit to measured intermetallics also finds, with a wide scatter. That changes its energy above the hull only where elemental Sn is a competing phase."], "caution": "Some of these results are doubtful; see the notes after them.", "values": {"sites": {"Ba": {"Vzz_1e21_V_per_m2": 1.08, "asymmetry": 0.33, "isotope": "137Ba", "quadrupole_coupling_size_MHz": 6.18, "highest_NQR_line_MHz": 3.14}, "In1": {"Vzz_1e21_V_per_m2": -6.31, "asymmetry": 0.04, "Vzz_axis": "along a", "isotope": "115In", "quadrupole_coupling_size_MHz": 118, "highest_NQR_line_MHz": 19.6}, "In2": {"Vzz_1e21_V_per_m2": -8.68, "asymmetry": 0.02, "Vzz_axis": "at 54° to its shortest bond (to In)", "isotope": "115In", "quadrupole_coupling_size_MHz": 162, "highest_NQR_line_MHz": 27.0}, "In3": {"Vzz_1e21_V_per_m2": -1.42, "asymmetry": 0.43, "Vzz_axis": "at 27° to its shortest bond (to Sn)", "isotope": "115In", "quadrupole_coupling_size_MHz": 26.5, "highest_NQR_line_MHz": 4.35}, "Sn1": {"Vzz_1e21_V_per_m2": -13.4, "asymmetry": 0.2}, "Sn2": {"Vzz_1e21_V_per_m2": -3.43, "asymmetry": 0.1}}}, "structure": {"cell": {"a": 11.209, "b": 15.02, "c": 7.473}, "sites": [["Ba", "8j", 0.2495, 0.3749, 0], ["In", "4a", 0, 0, 0.25], ["In", "8g", 0, 0.2487, 0.25], ["In", "8j", 0.1204, 0.6281, 0], ["Sn", "4b", 0.5, 0, 0.25], ["Sn", "8j", 0.1251, 0.1236, 0]], "relaxed_in": "r²SCAN", "starting_structure": "a calculated one from the Alexandria database"}, "ground_state": {"method": "r²SCAN", "program": "dft", "energy_above_hull_meV_per_atom": 26, "magnetic_order": "none"}, "notes_on_the_results": {"notes": ["At In3, a coarser mesh of k-points changes the gradient by 6%.", "By Löwdin's projections, In1's p orbital along the axis of Vzz holds 0.73 electrons, and the two across it 0.59 each on average; In2's p orbital along the axis of Vzz holds 0.76 electrons, and the two across it 0.59 each on average; In3's p orbital along the axis of Vzz holds 0.72 electrons, and the two across it 0.71 each on average. These counts move charge from anions to cations, so they compare only between sites with like neighbours, and to about 0.03 electron. In our tests an imbalance of under 0.2 electron followed the gradient poorly.", "At Ba, Sn1 and Sn2, a coarser mesh of k-points may change the gradient by up to a quarter, or by 0.04 × 10²¹ V/m² where it is small."]}, "run_times": {"this_property": ["r²SCAN single point with electric field gradients, 2 runs (20 atoms): 26 s (288 k-points) and 32 s (192 k-points) on 16 vCPUs.", "r²SCAN single point (20 atoms, 160 k-points): 32 s on 16 vCPUs (AMD EPYC).", "Together these used 24 vCPU-minutes."]}}